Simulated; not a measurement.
{"formula": "CaZnZr2N4", "space_group": "Cmcm", "property": "lattice thermal conductivity", "of": {"temperature_K": 300}, "method": {"name": "the phonons' Boltzmann equation with three-phonon, four-phonon and isotope scattering, and wave-like tunnelling between branches, on forces from r²SCAN", "program": "The DFT code, phono3py 4.13 and FourPhonon 1.3, with our own scripts for the force constants", "known_error": "In our test of r²SCAN near 300 K on 7 crystals with such strongly damped phonons, it was typically a factor of 1.4 from the measured value, and mostly too low."}, "notes": ["The crystal is taken as perfectly ordered, and any mixing of its elements on one kind of site, as in a solid solution, would usually lower the conductivity, and greatly if their masses differ widely.", "The conductivity is a mean over directions, for the perfect lattice as it is at 0 K, whether or not that survives to this temperature.", "The force constants were fitted to the forces in 86 randomly displaced supercells, with Born charges found by perturbation theory with r²SCAN.", "The strongest bonds set the cubic forces' share, which says little of a loosely held atom.", "The carriers' medians are weighted by the heat that each mode carries, and that of the free path needn't be the product of the other two. These medians follow whichever modes still carry the heat, so more scattering can raise them.", "Branches are counted from the lowest at each wavevector.", "The phonons' mesh has 650 wavevectors, and a listed mode's share of the heat is that of all its equivalent wavevectors together. The modes nearest Γ also stand for the longer waves that the mesh misses, so their shares, and those of the lowest frequencies, depend on the mesh. The four-phonon rates are sampled at random, so the lifetime and share of a mode that is scattered mostly that way can be far off.", "Tunnelling between branches is in the conductivity, and is left out of the shares of the heat and of the medians.", "Wavevectors q are in the reciprocal axes of the conventional cell."], "caution": "Some of these results are doubtful; see the notes after them.", "values": {"conductivity_W_per_m_K": 2.9, "conductivity_by_axis_W_per_m_K": {"a": 3.8, "b": 2.3, "c": 2.5}, "isotopically_pure_conductivity_W_per_m_K": 2.9, "conductivity_in_100_nm_grains_W_per_m_K": 2.5, "conductivity_by_axis_within_one_100_nm_grain_W_per_m_K": {"a": 3.5, "b": 2.0, "c": 2.0}, "frequency_below_which_heat_is_carried_in_100_nm_grains_cm-1": {"50%": 143, "90%": 374}, "percent_of_heat_by_the_lowest_three_branches_in_100_nm_grains": 33, "lattice_thermal_diffusivity_mm2_per_s": 1.1, "isochoric_heat_capacity_MJ_per_m3_K": 2.57, "heat_carriers": {"median_free_path_nm": 3.2, "median_speed_km_per_s": 3.0, "median_lifetime_ps": 1.2, "percent_of_heat_capacity_that_carries_half_the_heat": 2.6}, "frequency_below_which_heat_is_carried_cm-1": {"50%": 106, "90%": 341}, "percent_of_heat_by_frequency_cm-1": {"0 to 50": 30, "50 to 100": 19, "100 to 150": 11, "150 to 200": 11, "200 to 250": 9, "250 to 300": 7, "300 to 350": 4, "350 to 400": 3, "400 to 450": 2, "over 450": 5}, "percent_of_heat_by_branch": {"1": 14, "2": 21, "3": 8, "4": 5, "5": 1, "6": 2, "7 to 48": 48}, "modes_that_carry_the_most_heat": [{"branch": 2, "at": "q = (0, 0, 1/5)", "equivalent_wavevectors": 2, "frequency_cm-1": 25, "speed_km_per_s": 4.1, "lifetime_ps": 60, "percent_of_heat": 4.3}, {"branch": 2, "at": "q = (1/13, 0, 0)", "equivalent_wavevectors": 2, "frequency_cm-1": 32, "speed_km_per_s": 4.0, "lifetime_ps": 33, "percent_of_heat": 3.2}, {"branch": 2, "at": "q = (1/13, 1/5, 0)", "equivalent_wavevectors": 4, "frequency_cm-1": 47, "speed_km_per_s": 4.7, "lifetime_ps": 15, "percent_of_heat": 2.9}, {"branch": 2, "at": "q = (0, 1/5, 1/5)", "equivalent_wavevectors": 4, "frequency_cm-1": 37, "speed_km_per_s": 4.1, "lifetime_ps": 18, "percent_of_heat": 2.3}, {"branch": 3, "at": "q = (0, 1/5, 0)", "equivalent_wavevectors": 2, "frequency_cm-1": 46, "speed_km_per_s": 7.4, "lifetime_ps": 8.6, "percent_of_heat": 2.1}, {"branch": 3, "at": "q = (0, 0, 1/5)", "equivalent_wavevectors": 2, "frequency_cm-1": 42, "speed_km_per_s": 6.7, "lifetime_ps": 10, "percent_of_heat": 1.9}, {"branch": 1, "at": "q = (0, 0, 1/5)", "equivalent_wavevectors": 2, "frequency_cm-1": 22, "speed_km_per_s": 3.6, "lifetime_ps": 32, "percent_of_heat": 1.8}, {"branch": 3, "at": "q = (0, 1/5, 1/5)", "equivalent_wavevectors": 4, "frequency_cm-1": 57, "speed_km_per_s": 5.8, "lifetime_ps": 6.3, "percent_of_heat": 1.7}], "heat_capacity_weighted_anharmonic_linewidth_percent_of_frequency": 5.0, "cubic_forces_at_classical_thermal_displacements_percent_of_harmonic": 13, "four_phonon_percent_of_heat_carrying_phonons_scattering": 18, "tunnelling_percent_of_conductivity": 19}, "structure": {"cell": {"a": 3.292, "b": 10.957, "c": 11.327}, "sites": [["Ca", "4c", 0, 0.101, 0.25], ["Zn", "4c", 0, 0.8385, 0.25], ["Zr", "8f", 0, 0.3667, 0.0506], ["N", "4a", 0, 0, 0], ["N", "4c", 0, 0.4403, 0.25], ["N", "8f", 0, 0.2608, 0.6059]], "relaxed_in": "r²SCAN", "starting_structure": "a calculated one from the Alexandria database"}, "ground_state": {"method": "r²SCAN", "program": "dft", "energy_above_hull_meV_per_atom": 47, "magnetic_order": "none"}, "notes_on_the_results": {"notes": ["The conductivity would be 30% higher without four-phonon scattering, and unchanged in the relaxation-time approximation.", "Our own correction for the longest sound waves, which phono3py's mesh samples poorly, gives 9% of the conductivity.", "The grains' walls are taken to scatter every phonon. The conductivity in grains includes 0.56 W/(m K) of tunnelling, which was calculated again with the walls' scattering added to the modes' widths. The values by axis within one grain include tunnelling.", "Tunnelling isn't calculated again for the mean values without four-phonon scattering and with one isotope of each element, but is held at 0.56 W/(m K).", "By the fitted force constants, the lowest optical mode at Γ is 62 cm⁻¹, moving the atoms mostly along b, with 79% of its kinetic energy on Zr and 14% on Ca; and the lowest mode of the waves that double the cell, at q = (1/2, 1/2, 0), is 36 cm⁻¹, moving the atoms mostly along c, with 94% of its kinetic energy on Ca. Under 40 cm⁻¹ the fit can be off by tens of cm⁻¹, and can hide a weak instability. A mode can be low because its atoms are heavy, so these shares needn't show which atom is held most loosely.", "At 300 K its phonons are strongly damped. Heat then also shifts their frequencies, which is left out, and can change the value by a third or more.", "A separate calculation of its harmonic spectrum, by frozen waves, found no imaginary mode at its own wavevectors.", "The remaining notes are on the crystal's structure and ground state.", "At its size, the gap in r²SCAN is typically 20 to 40% too narrow, by our tests, and can be under half the real one."]}, "run_times": {"this_property": ["Drawing of randomly displaced supercells: 1 s on 4 vCPUs (AMD EPYC).", "r²SCAN single point, 90 runs: from 8 s (48 atoms, 12 k-points) to 30 s (80 atoms, 12 k-points) on 16 vCPUs, summing to 25 min.", "r²SCAN DFPT permittivity and Born charges with their ground state (16 atoms, 180 k-points, 1,200-point k-mesh for the density and further k-points of its own for the field's response): 97 s on 16 vCPUs (AMD EPYC).", "phono3py and FourPhonon, phonon Boltzmann transport with three-phonon scattering and randomly sampled four-phonon processes, after a fit of force constants to given forces (16 atoms, 650 three-phonon q-points): 5.3 min on 16 vCPUs (AMD EPYC).", "Together these used 8.4 vCPU-hours."]}}